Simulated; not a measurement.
{"formula": "Mg2CoRhAs2", "space_group": "Ibam", "property": "electric field gradients and quadrupole couplings", "method": {"name": "r²SCAN", "program": "dft", "known_error": "In our tests on 74 crystals, none a known magnet or with a U, 83 quadrupole couplings lay typically 10% from the measured ones, but small ones can be far off, and in four salts with nearly degenerate d orbitals Fe's Mössbauer splittings were mostly 1.6 to 3 times too large."}, "notes": ["The gradients are for atoms at rest. Vzz is the tensor's principal value of largest size. A coupling is the size of eQVzz/h, for the isotope's tabulated quadrupole moment Q (Stone, IAEA, INDC(NDS)-0833, 2021).", "The remaining notes are on the crystal's structure and ground state.", "r²SCAN puts the magnetic metals Cr, Fe and Co too low in energy beside many of their compounds, so one that has been made can seem unstable, most of all where that element is among its competing phases.", "r²SCAN can give a metal moments that are too large, or that the real one lacks, and can choose the wrong order."], "caution": "Some of these results are doubtful; see the notes after them.", "values": {"sites": {"Mg": {"Vzz_1e21_V_per_m2": -1.28, "asymmetry": 0.07, "isotope": "25Mg", "quadrupole_coupling_size_MHz": 6.15, "highest_NQR_line_MHz": 1.84}, "Co": {"Vzz_1e21_V_per_m2": 1.37, "asymmetry": 0.08, "isotope": "59Co", "quadrupole_coupling_size_MHz": 13.9, "highest_NQR_line_MHz": 2.98}, "Rh": {"Vzz_1e21_V_per_m2": -1.28, "asymmetry": 0.0}, "As": {"Vzz_1e21_V_per_m2": -9.06, "asymmetry": 0.19, "isotope": "75As", "quadrupole_coupling_size_MHz": 68.1, "highest_NQR_line_MHz": 34.3}}}, "structure": {"cell": {"a": 5.713, "b": 12.037, "c": 5.66}, "sites": [["Mg", "8j", 0.2393, 0.3439, 0], ["Co", "4a", 0, 0, 0.25], ["Rh", "4b", 0.5, 0, 0.25], ["As", "8j", 0.2246, 0.1205, 0]], "relaxed_in": "r²SCAN", "starting_structure": "a calculated one from the Alexandria database"}, "ground_state": {"method": "r²SCAN", "program": "dft", "energy_above_hull_meV_per_atom": 102, "magnetic_order": "antiferromagnetic"}, "notes_on_the_results": {"notes": ["By Löwdin's projections, As's p orbital along the axis of Vzz holds 1.51 electrons, and the two across it 1.39 each on average. These counts move charge from anions to cations, so they compare only between sites with like neighbours, and to about 0.03 electron. In our tests an imbalance of under 0.2 electron followed the gradient poorly.", "At Mg, Co and Rh, a coarser mesh of k-points may change the gradient by up to a quarter, or by 0.04 × 10²¹ V/m² where it is small.", "The gradients are those of the magnetic state, whose order, uneven filling of the orbitals or slight distortion can give a site a gradient or an asymmetry that the structure's symmetry forbids. Where it makes a site's atoms differ, the largest is given. Vzz runs from −9.06 to −8.58 at As. An NQR line leaves out the hyperfine field of that order, which would split it."]}, "run_times": {"this_property": ["r²SCAN single point with electric field gradients, 2 runs (24 atoms, spin-polarised): 82 s (240 k-points) and 2.7 min (480 k-points) on 16 vCPUs.", "r²SCAN single point (24 atoms, 288 k-points, spin-polarised): 2.2 min on 16 vCPUs (AMD EPYC).", "Together these used 1.7 vCPU-hours."]}}